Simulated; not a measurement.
{"formula": "Zn2V3O8", "space_group": "R-3m", "property": "altermagnetism and spin splitting", "method": {"name": "r²SCAN+U (U = 1 eV on V)", "program": "dft", "known_error": "Its classing of a given order agreed with a second analysis for all 137 antiferromagnets in our tests, so it is as sure as the calculated order and structure."}, "notes": ["The remaining notes are on the crystal's structure and ground state.", "r²SCAN+U can choose the wrong magnetic order, or give one to a crystal that really has none.", "A U can give moments to a compound with one d electron that really has none, as it does the metal SrVO₃, and VO₂, whose ions really pair."], "caution": "The crystal's structure or ground state is in some doubt; see the notes after the results.", "values": {"is_altermagnet": false, "largest_spin_moment_within_a_sphere_μB": 0.83}, "structure": {"cell": {"a": 5.85, "c": 14.28}, "sites": [["Zn", "6c", 0, 0, 0.3809], ["V", "9d", 0.5, 0, 0.5], ["O", "6c", 0, 0, 0.2434], ["O", "18h", 0.1561, 0.8439, 0.0989]], "relaxed_in": "r²SCAN+U (U = 1 eV on V)", "starting_structure": "a calculated one from the Alexandria database"}, "ground_state": {"method": "r²SCAN+U", "program": "dft", "energy_above_hull_meV_per_atom": 68, "magnetic_order": "antiferromagnetic"}, "notes_on_the_results": {"notes": ["In the calculated order, spins are parallel out to 2.93 Å, and opposed in all of the V–V pairs at 5.05 Å and in none at 5.07 Å. The real crystal's pattern can be another.", "It isn't an altermagnet, since a translation takes one spin's atoms to the other's, which makes the two spins' bands the same at every k-point. None of the orders that were searched is one.", "The remaining notes are on the crystal's structure and ground state.", "Another structure of this formula, one from the Materials Project in space group P31c, lies 40 meV per atom below the crystal."]}}